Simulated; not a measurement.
{"formula": "FrMo3O8", "space_group": "P-3m1", "property": "band gap", "method": {"name": "HSE06, without phonons or spin–orbit coupling", "program": "dft", "known_error": "In our one test on a magnet of a 4d or 5d metal HSE06's gap was about 2 eV wider than the measured one, and in 44 magnetic insulators of 3d metals it missed by 0.7 eV on average."}, "notes": ["Whether the gap is direct is judged in the zone of the magnetic cell, which is twice as large as the crystal's primitive cell and folds its bands.", "Spin–orbit coupling, which is left out, may change this gap.", "An atomic sphere holds only a third to three quarters of a 4d or 5d ion's spin.", "The remaining notes are on the crystal's structure and ground state.", "Nearly all the compounds of Fr from which the hull is built are copies of like elements' compounds, so a missing competing phase is likelier than usual.", "The gap in r²SCAN+U may be too narrow, but a U on Mo or W can also open a gap in a crystal that is really a metal.", "r²SCAN+U can choose the wrong magnetic order, or give one to a crystal that really has none."], "caution": "Some of these results are doubtful; see the notes after them.", "values": {"band_gap_eV": 2.22, "gap_type": "indirect", "least_direct_gap_eV": 2.4, "band_gap_with_spin_orbit_eV": null, "sizes_of_the_largest_moments_within_atomic_spheres_μB": {"Mo": 1.6}}, "structure": {"cell": {"a": 5.851, "c": 8.288}, "sites": [["Fr", "1a", 0, 0, 0], ["Mo", "1b", 0, 0, 0.5], ["Mo", "2d", "1/3", "2/3", 0.2853], ["O", "2d", "1/3", "2/3", 0.0771], ["O", "6i", 0.1665, 0.8335, 0.3525]], "relaxed_in": "r²SCAN+U (U = 2.7 eV on Mo)", "starting_structure": "a guess, made by putting other elements into another crystal's structure, with its cell estimated from like compounds, by learned potentials and a fit to DFT's volumes"}, "ground_state": {"method": "r²SCAN+U", "program": "dft", "energy_above_hull_meV_per_atom": 0, "band_gap_eV": 2.44, "band_gap_with_spin_orbit_eV": 2.42, "magnetic_order": "antiferromagnetic"}, "notes_on_the_results": {"notes": ["HSE06 can hold up moments and open a false gap in a compound of a 4d or 5d metal that is really a metal, as many ruthenates and molybdates are.", "HSE06 with spin–orbit coupling isn't set up here for magnets. The change that the coupling makes in r²SCAN+U would leave a gap of 2.21 eV, but what it does to this partly filled shell there needn't hold in HSE06.", "The remaining notes are on the crystal's structure and ground state.", "A non-collinear magnetic order, of which none was calculated, is likely to be lower."]}, "run_times": {"this_property": ["HSE06 single point with band energies (24 atoms, 9 k-points, bands at 4 k-points, spin-polarised): 40 s on 32 vCPUs (Intel Xeon).", "PBEsol+U single point (24 atoms, 9 k-points, spin-polarised): 14 s on 4 vCPUs (Intel Xeon).", "HSE06 single point (24 atoms, 9 k-points, spin-polarised): 16 s on 32 vCPUs (Intel Xeon).", "Together these used 31 vCPU-minutes."]}}